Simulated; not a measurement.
{"formula": "AlV4S8", "space_group": "F-43m", "property": "relaxed structure and ground state", "method": {"name": "PBE", "program": "VASP 6.6.1", "in_general": "The crystal is relaxed with density functional theory in VASP, a plane-wave PAW code, using PBE, a GGA functional, with spin. DFT starts from a learned potential's guess (PET-MAD or PET-OMat) where that lies near the starting structure, and from the starting structure too where the guess goes far. A few collinear magnetic orders are tried wherever a moment survives, and the relaxation keeps the starting symmetry unless such an order lowers it. All this is at 0 K, for perfectly ordered crystals, without zero-point energy, spin–orbit coupling, a Hubbard U or long-range dispersion forces. VASP gives the energies, forces and stresses, and our own optimiser moves the atoms and the cell, with the stress corrected for the finite cutoff.", "caveats": ["The ground state's runs didn't search the filling of the open d or f shell, so a state of lower energy, perhaps with a gap, may have been missed."]}, "structure": {"cell": {"a": 9.686}, "sites": [["Al", "4a", 0, 0, 0], ["V", "16e", 0.3956, 0.3956, 0.3956], ["S", "16e", 0.1356, 0.1356, 0.1356], ["S", "16e", 0.6287, 0.6287, 0.6287]], "relaxed_in": "PBE", "starting_structure": "a calculated one from the Materials Project", "before_relaxation": {"space_group": "F-43m", "cell": {"a": 9.713}, "sites": [["Al", "4a", 0, 0, 0], ["V", "16e", 0.3944, 0.3944, 0.3944], ["S", "16e", 0.1354, 0.1354, 0.1354], ["S", "16e", 0.6293, 0.6293, 0.6293]]}}, "values": {"volume_Å3_per_atom": 17.47, "density_g_per_cm3": 3.56, "formation_energy_eV_per_atom": -0.99, "band_gap_eV": 0.0, "magnetic_order": "ferrimagnetic", "net_spin_moment_μB_per_formula_unit": 1.0, "largest_atomic_spin_moment_μB": 0.71}, "notes_on_the_results": {"notes": ["Relaxed AlV₄S₈: space group F-43m, 13 atoms in the primitive cell, 17.47 Å³ per atom, 3.56 g/cm³", "Neighbours: Al has 4 S at 2.28 Å [AlS₄ tetrahedron]. V has 6 S (3 at 2.28 and 3 at 2.55 Å) and 3 V at 2.86 Å [VS₆ octahedron, uneven bonds, angles 76 to 101°]. S1 has 1 Al at 2.28 Å and 3 V at 2.55 Å. S2 has 3 V at 2.28 Å.", "Formation energy: −0.990 eV per atom, from fcc Al (space group Fm-3m), bcc V (space group Im-3m) and orthorhombic S₈ (space group Fddd).", "Magnetism: ferrimagnetic, with a net moment of 1.00 μB per formula unit (μ₀M = 0.051 T). Spins are opposed in half of the V–V pairs at 2.86 Å and in half at 3.99 Å. The moments within atomic spheres, whose radii are about 0.4 of each atom's shortest bond and so grow with it, are V 0.54 and −0.71 μB. DFT often gives a metal weak moments that the real one lacks, so these may not be real.", "This is the lowest state found from 15 collinear starts. On the structure relaxed from parallel spins, rougher runs with fewer k-points give the states these energies in meV per V, by the share of V–V pairs that are opposed: this order (half at 2.84 Å, half at 4.00 Å and half at 5.95 Å), −4.1; 2/3 at 2.84 Å, 2/3 at 4.00 Å and 1/3 at 5.95 Å (0.5 μB on V), −2.1; 2/3 at 2.84 Å, none at 4.00 Å and 2/3 at 5.95 Å (0.4 μB on V), −1.0; 2/3 at 2.84 Å, 2/3 at 4.00 Å and 2/3 at 5.95 Å (0.4 μB on V), −0.4; parallel (0.2 μB on V), 0. With each relaxed and with the full k-points, this state lies 10.6 meV per V below parallel spins. The list leaves out further states, from +3.4 up.", "This order strains the crystal by up to 0.4% and shifts atoms by up to 0.03 Å, which is averaged out in the structure above.", "Band gap (PBE): none, or under 0.05 eV, as the valence and conduction bands touch or nearly do. The density of states at the Fermi level, averaged over about 0.1 eV, is 0.47 per eV per atom. Its spin polarisation is 96%, in favour of the majority spin. It is a half-metal: the minority spin has a gap of 0.33 eV, with the Fermi level 0.26 eV above the gap's lower edge."], "on_the_method": {"caveats": ["Its ground state is ferrimagnetic by opposed spins, unequal in size or number, on sites that are all alike in the starting structure."]}}, "run_times": {"this_calculation": ["VASP, PBE single point, 18 runs (13 atoms): from 29 s (3×3×3 k-mesh, spin-polarised, light settings) to 4.2 min (4×4×4 k-mesh, spin-polarised, light settings) on 16 vCPUs, summing to 32 min.", "VASP, PBE single point, 4 runs (26 atoms, spin-polarised): from 2.8 min (64 k-points, light settings) to 6.5 min (96 k-points) on 32 vCPUs, summing to 16 min.", "The learned potential PET-OMat, finite-difference Hessian to precondition DFT's relaxation, 8 runs: from 8 s to 13 s (both of those: 13 atoms) on 4 vCPUs (Intel Xeon), summing to 79 s.", "VASP, PBE relaxation, 6 runs (13 atoms, spin-polarised): from 2.5 min (192 k-points, 1 step) to 10 min (5×5×5 k-mesh, 5 steps) on 16 vCPUs, summing to 27 min.", "VASP, PBE relaxation, 2 runs (26 atoms, 75 k-points, spin-polarised, 3 steps): 4.8 to 4.9 min each on 32 vCPUs (Intel Xeon).", "VASP, PBE single point with band energies (13 atoms, 6×6×6 k-mesh, bands at 70 k-points, spin-polarised): 8.1 min on 16 vCPUs (AMD EPYC).", "Together these used 32 vCPU-hours."]}}